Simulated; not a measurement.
{"formula": "S4N2", "space_group": "P4_2nm", "property": "effective masses", "method": {"name": "r²SCAN+rVV10 without spin–orbit coupling or phonons, as the bare bands' conductivity masses, averaged over each edge's carriers at 300 K", "program": "The DFT code and BoltzTraP2 26.3.1"}, "notes": ["A carrier's mass is the harmonic mean over directions.", "The distance to the next band is the least at one k-point, among the states within 0.1 eV of the edge."], "caution": "Some of these results are doubtful; see the notes after them.", "structure": {"cell": {"a": 11.151, "c": 3.744}, "sites": [["N", "8d", 0.0713, 0.2449, 0], ["S", "4c", 0.1118, 0.1118, 0.0624], ["S", "4c", 0.3241, 0.3241, -0.0018], ["S", "8d", 0.1434, 0.6503, 0.3278]], "relaxed_in": "r²SCAN+rVV10", "starting_structure": "a measured one from the Crystallography Open Database"}, "values": {"electron_mass_mₑ": 1.6, "electron_masses_by_direction_mₑ": {"in the ab plane": 1.4, "along c": 2.8}, "electron_density_of_states_mass_mₑ": 1.7, "effective_density_of_conduction_states_at_300_K_per_cm3": 5.4e+19, "conduction_bottom_at": "A", "distance_to_the_next_conduction_band_eV": 0.31, "hole_mass_mₑ": 11, "hole_masses_by_direction_mₑ": {"in the ab plane": 15, "along c": 7.7}, "hole_density_of_states_mass_mₑ": 13, "effective_density_of_valence_states_at_300_K_per_cm3": 1.2e+21, "valence_top_at": "Γ", "distance_to_the_next_valence_band_eV": 0.0}, "ground_state": {"method": "r²SCAN+rVV10", "program": "dft", "energy_above_hull_meV_per_atom": 439, "magnetic_order": "none"}, "notes_on_the_results": {"notes": ["Two bands meet at the valence top, to within 5 meV.", "The remaining notes are on the crystal's structure and ground state.", "In our tests on crystals of molecules, so narrow a gap in r²SCAN+rVV10 was typically 25 to 40% narrower than HSE06's, which may itself be too narrow."], "on_the_method": {"known_error": "We have no test on crystals of molecules or on bands as narrow as its holes', whose masses depend strongly on the functional, and whose real carriers often hop as small polarons."}}, "run_times": {"this_property": ["r²SCAN+rVV10 single point with band energies, 6 runs (24 atoms, 24 k-points): from 12 s (bands at 21 k-points) to 2.3 min (bands at 123 k-points) on 16 vCPUs (Intel Xeon), summing to 5.5 min.", "r²SCAN+rVV10 single point with band energies (24 atoms, 24 k-points, bands at 1 k-point): 14 s on 4 vCPUs (Intel Xeon).", "BoltzTraP2, band interpolation and Boltzmann transport (24 atoms, 6 bands, 380 irreducible k-points): 7 s on 4 vCPUs (AMD EPYC).", "Together these used 89 vCPU-minutes."]}}